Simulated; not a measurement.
{"formula": "KNiAsCl6", "space_group": "P312", "property": "orbital make-up of the electronic states", "method": {"name": "r²SCAN+U+rVV10 (U = 2.4 eV on Ni), with Löwdin's projections of the states", "program": "our DFT code", "known_error": "In our tests on eleven compounds of Cr to Ni, VASP's U, which acts on other orbitals than our DFT code's, gave the d states 1 to 9 points more of the valence edge, in one made the lowest empty state another band's, and moved the d states' centre up by up to 0.4 eV and the anion's p down by up to 0.6 in the five where those were compared, while another choice of orbitals often changes a share by 10 to 60% of itself."}, "notes": ["Our DFT code projects the states on free atoms' orbitals, made orthogonal by Löwdin's method, and our own script averages over energy, so counts and shares are approximate.", "A shell's centre is the mean energy of the middle 80% of its filled states, over all its element's atoms, and its marks are the means around their 10% and 90% points. Its count includes its share of the bonds, so a formally empty shell has one too.", "Energies are from the valence-band top, and states are counted down to −12 eV, or −17 for K 3p, As 4s, As 4p and Cl 3p. A shell may have gaps between its marks, so its centre is a mean and needn't be a level. Weight in a distant band can pull a mark far out, and the centre too.", "The U lowers the filled states of the shell that it acts on and raises the empty ones, so these figures depend on its size.", "The shares of the highest filled and the lowest empty state are means over any states that are degenerate with them. Those within 0.3 eV can differ, since a flatter band nearby can outweigh that state.", "The rest of the states lies in shells that aren't named, such as most elements' outer s, or in no orbital, as between the atoms. Most metals' empty p shells aren't projected on, so their neighbours' counts and shares take in part of that weight.", "The remaining notes are on the crystal's structure and ground state.", "In our tests on five chlorides and bromides, the gap in r²SCAN with a U was up to 1.5 eV too narrow.", "r²SCAN+U+rVV10 can choose the wrong magnetic order, or give one to a crystal that really has none."], "caution": "The crystal's structure or ground state is in some doubt; see the notes after the results.", "values": {"filled_shells": {"K 3p": {"electrons_per_atom": 6.0, "centre_eV": -11.9, "lower_mark_eV": -11.9, "upper_mark_eV": -11.8}, "Ni 3d": {"electrons_per_atom": 8.3, "centre_eV": -3.43, "lower_mark_eV": -5.3, "upper_mark_eV": -1.5}, "As 4s": {"electrons_per_atom": 2.0, "centre_eV": -8.94, "lower_mark_eV": -14.9, "upper_mark_eV": -0.1}, "As 4p": {"electrons_per_atom": 2.2, "centre_eV": null, "lower_mark_eV": null, "upper_mark_eV": -2.9}, "Cl 3p": {"electrons_per_atom": 5.5, "centre_eV": -2.21, "lower_mark_eV": -4.4, "upper_mark_eV": -0.8}}, "shares_within_0.3_eV_of_the_valence_band_top_percent": {"Cl 3p": 78, "As 4s": 19, "Ni 3d": 2, "the rest": 1}, "shares_within_0.3_eV_of_the_conduction_band_bottom_percent": {"Ni 3d": 80, "Cl 3p": 15, "As 4p": 2, "the rest": 3}, "shares_of_the_highest_filled_state_percent": {"Cl 3p": 76, "As 4s": 19, "Ni 3d": 4, "the rest": 1}, "shares_of_the_lowest_empty_state_percent": {"Ni 3d": 80, "Cl 3p": 13, "As 4p": 3, "the rest": 4}, "other_spins_edge_below_the_valence_band_top_eV": 0.07, "other_spins_edge_above_the_conduction_band_bottom_eV": 0.82, "top_and_bottom_have_opposite_spins": false}, "structure": {"cell": {"a": 6.345, "c": 6.815}, "sites": [["K", "1a", 0, 0, 0], ["Ni", "1d", "1/3", "2/3", 0.5], ["As", "1f", "2/3", "1/3", 0.5], ["Cl", "6l", 0.0106, 0.3722, 0.7058]], "relaxed_in": "r²SCAN+U+rVV10 (U = 2.4 eV on Ni)", "starting_structure": "a calculated one from the Alexandria database"}, "ground_state": {"method": "r²SCAN+U+rVV10", "program": "our DFT code", "energy_above_hull_meV_per_atom": 57, "magnetic_order": "ferromagnetic", "kind_of_order_is_decided_in_this_method": false}, "notes_on_the_results": {"notes": ["Part of As 4p lies far down, among the s bands, which pull its lower mark down to −14.6 eV, and can pull its centre too, which comes out at −5.35 eV, so neither is given as a value.", "The highest energy at which K 3p holds most of the states is −11.83 eV, and the next band begins 1.85 eV above that.", "The remaining notes are on the crystal's structure and ground state.", "The magnetic order is undecided, since the lowest states are too close to rank with confidence."]}, "run_times": {"this_property": ["Our DFT code, r²SCAN+U+rVV10 single point with density of states (9 atoms, 100 k-points, 800-point k-mesh for the density of states, spin-polarised): 56 s on 16 vCPUs (Intel Xeon)."]}}